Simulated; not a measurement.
{"formula": "TaRuIrZn", "space_group": "F-43m", "property": "orbital make-up of the electronic states", "method": {"name": "r²SCAN, with Löwdin's projections of the states", "program": "our DFT code", "known_error": "In our tests on 61 crystals, our DFT code and VASP agreed within 0.05 eV on a centre and 1 point on a share nine times in ten, but another choice of orbitals often changes a share by 10 to 60% of itself, and typically moves a centre by 0.1 eV, or by 0.3 for an early metal's d and 0.7 for a metal's p."}, "notes": ["Our DFT code projects the states on free atoms' orbitals, made orthogonal by Löwdin's method, and our own script averages over energy, so counts and shares are approximate.", "A shell's centre is the mean energy of the middle 80% of its filled states, over all its element's atoms, and its marks are the means around their 10% and 90% points. Its count includes its share of the bonds, so a formally empty shell has one too.", "In our tests against measurement (in arXiv:1505.05245 and arXiv:2007.11150), r²SCAN put the d states of Zn and Cd 1.6 to 3.2 eV too high.", "Energies are from the Fermi level, and states are counted down to −12 eV, or −17 for Ta 5d and Zn 3d. A shell may have gaps between its marks, so its centre is a mean and needn't be a level. Weight in a distant band can pull a mark far out, and the centre too.", "Densities of states are of both spins, and are converged to about 5%, except beside narrow peaks and in dips. Those at the Fermi level are averaged over about 0.1 eV, so beside a steep edge they take in its tail.", "The rest of the states lies in shells that aren't named, such as most elements' outer s, or in no orbital, as between the atoms. Most metals' empty p shells aren't projected on, so their neighbours' counts and shares take in part of that weight.", "These states are calculated without spin–orbit coupling, which would split Ir 5d and Ta 5d."], "values": {"filled_shells": {"Ta 5d": {"electrons_per_atom": 3.9, "centre_eV": -4.07, "lower_mark_eV": -6.8, "upper_mark_eV": -1.8}, "Ru 4d": {"electrons_per_atom": 7.5, "centre_eV": -3.13, "lower_mark_eV": -5.8, "upper_mark_eV": -1.6}, "Ir 5d": {"electrons_per_atom": 8.1, "centre_eV": -4.04, "lower_mark_eV": -6.2, "upper_mark_eV": -1.9}, "Zn 3d": {"electrons_per_atom": 9.9, "centre_eV": -7.78, "lower_mark_eV": -8.0, "upper_mark_eV": -6.7}}, "states_at_the_fermi_level_per_eV_per_atom": 0.062, "mean_states_per_eV_per_atom_in_ranges_from_the_fermi_level": {"−1.5 to 0 eV": 0.24, "−0.3 to 0 eV": 0.026, "0 to 0.3 eV": 0.26, "0 to 1.5 eV": 0.76}, "shares_at_the_fermi_level_percent": {"Ru 4d": 48, "Ir 5d": 36, "Ta 5d": 11, "the rest": 4}, "states_at_the_fermi_level_per_eV_per_atom_of_its_element": {"Ta 5d": 0.027, "Ru 4d": 0.12, "Ir 5d": 0.089, "Zn 3d": 0.001}}, "structure": {"cell": {"a": 6.162}, "sites": [["Ta", "4a", 0, 0, 0], ["Ru", "4c", 0.25, 0.25, 0.25], ["Ir", "4d", 0.75, 0.75, 0.75], ["Zn", "4b", 0.5, 0.5, 0.5]], "relaxed_in": "r²SCAN", "starting_structure": "a calculated one from the Open Quantum Materials Database"}, "ground_state": {"method": "r²SCAN", "program": "our DFT code", "energy_above_hull_meV_per_atom": 0, "magnetic_order": "none"}, "notes_on_the_results": {"notes": ["Within 1.5 eV of the Fermi level the density of states, per eV and atom and averaged over about 0.1 eV, is highest (1.13) at +0.90 eV. Within 1.5 eV of the Fermi level it is lowest (0.024) at −0.15 eV."]}, "run_times": {"this_property": ["Our DFT code, r²SCAN single point with density of states (4 atoms, 10×10×10 k-mesh, 18×18×18 k-mesh for the density of states): 16 s on 4 vCPUs (AMD EPYC)."]}}